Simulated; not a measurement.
{"formula": "VCr2Ga", "space_group": "Ama2", "property": "phonon spectrum", "method": {"name": "harmonic phonons by finite displacements in r²SCAN", "program": "The DFT code for the forces and phonopy 4.13 for the interpolation, with our own scripts for the force constants and sums", "known_error": "In our tests on crystals that r²SCAN makes magnetic metals, the highest optical frequency at Γ, without any longitudinal shift, was typically 4% from the measured one and at worst 19% (12 crystals), but it gave a stable ferromagnet (hcp Co) a large imaginary mode in two programs."}, "notes": ["The force constants are from frozen waves at 9 distinct wavevectors, on a superlattice that is at least 13 Å across.", "Its magnetic state has less symmetry than its space group, as has any distortion that comes with it, which can split modes, and where it makes two kinds of one named point, the softer is listed.", "The electrons are smeared by 0.15 eV, which weakens any anomaly that comes from the Fermi surface.", "The sums over the modes are given whether or not the crystal survives to each temperature, and leave out anharmonicity, thermal expansion, the electrons' part and the spins' part.", "The forces are those of its calculated ferrimagnetic order at 0 K.", "The k-points can move a metal's low modes far: in our tests a denser mesh raised one by half in one metal, and made a large imaginary one real in another.", "An instability that the Fermi surface causes between the calculated wavevectors could be missed, as could a weak one to a uniform strain.", "The Debye temperature is that of a Debye spectrum with the same mean frequency, and can lie far from the usual one, which rests on the sound waves.", "The dispersion's lines are in the reciprocal axes of the conventional cell, and run from Γ up to the wave that doubles the primitive cell. A point with * is interpolated, which is least sure for the lowest branches, and can make a real mode imaginary. The moments make some equivalent directions unlike. Each line is only one of those, and its indices don't say which.", "Wavevectors q are in the reciprocal axes of the conventional cell.", "The remaining notes are on the crystal's structure and ground state.", "r²SCAN puts the magnetic metals Cr, Fe and Co too low in energy beside many of their compounds, so one that has been made can seem unstable, most of all where that element is among its competing phases.", "r²SCAN can give a metal moments that are too large, or that the real one lacks, and can choose the wrong order.", "r²SCAN's large moments on Cr made several metals' volumes over 5% too large in our tests."], "caution": "The crystal's structure or ground state is in some doubt; see the notes after the results.", "values": {"has_imaginary_modes": false, "highest_frequency_cm-1": 278, "optical_frequencies_at_gamma_cm-1": [128, 141, 144, 171, 178, 182, 183, 185, 190, 217, 217, 224, 230, 236, 242, 248, 254, 262, 262, 267, 269], "frequencies_at_zone_boundary_cm-1": {"q = (0, 1/2, 1/2)": [95, 100, 108, 113, 161, 163, 171, 177, 182, 183, 192, 196, 196, 204, 214, 220, 230, 236, 244, 258, 262, 265, 269, 273], "q = (1/2, 0, 0)": [98, 101, 106, 112, 167, 168, 174, 176, 184, 187, 191, 192, 204, 204, 217, 224, 231, 236, 246, 254, 264, 265, 265, 270], "q = (1/2, 1/2, 1/2)": [112, 128, 142, 148, 152, 164, 166, 168, 178, 182, 201, 209, 212, 213, 218, 221, 224, 229, 239, 243, 251, 260, 269, 271], "q = (0, 0, 1)": [113, 122, 139, 145, 152, 155, 165, 166, 179, 185, 196, 202, 212, 215, 216, 222, 226, 231, 232, 246, 252, 257, 270, 278], "q = (1/2, 0, 1)": [145, 150, 151, 153, 157, 162, 172, 173, 174, 184, 204, 205, 208, 210, 211, 217, 221, 237, 244, 246, 250, 253, 259, 266]}, "dispersion_cm-1": {"(ζ, 0, 0)": {"ζ = 0": [0, 0, 0, 128, 141, 144, 171, 178, 182, 183, 185, 190, 217, 217, 224, 230, 236, 242, 248, 254, 262, 262, 267, 269], "ζ = 1/8*": [27, 31, 51, 130, 141, 143, 172, 177, 181, 184, 189, 192, 213, 217, 221, 230, 238, 243, 246, 254, 260, 263, 267, 269], "ζ = 1/4*": [54, 60, 98, 129, 133, 152, 173, 174, 181, 186, 198, 199, 209, 212, 216, 229, 232, 243, 247, 254, 261, 264, 265, 269], "ζ = 3/8*": [78, 86, 119, 122, 141, 165, 170, 173, 186, 189, 197, 201, 203, 213, 215, 219, 229, 241, 248, 253, 263, 264, 265, 269], "ζ = 1/2": [98, 101, 106, 112, 167, 168, 174, 176, 184, 187, 191, 192, 204, 204, 217, 224, 231, 236, 246, 254, 264, 265, 265, 270]}, "(0, ζ, 0)": {"ζ = 0": [0, 0, 0, 128, 141, 144, 171, 178, 182, 183, 185, 190, 217, 217, 224, 230, 236, 242, 248, 254, 262, 262, 267, 269], "ζ = 1/4*": [42, 45, 67, 128, 141, 145, 168, 178, 181, 187, 190, 192, 208, 218, 223, 227, 233, 246, 248, 253, 257, 262, 268, 273], "ζ = 1/2*": [82, 84, 123, 124, 144, 151, 159, 174, 183, 189, 194, 201, 205, 212, 216, 223, 233, 239, 246, 252, 254, 262, 269, 275], "ζ = 3/4*": [111, 116, 122, 143, 149, 152, 167, 169, 185, 189, 192, 200, 206, 212, 215, 223, 226, 233, 240, 248, 255, 259, 270, 276], "ζ = 1": [113, 122, 139, 145, 152, 155, 165, 166, 179, 185, 196, 202, 212, 215, 216, 222, 226, 231, 232, 246, 252, 257, 270, 278]}, "(0, 0, ζ)": {"ζ = 0": [0, 0, 0, 128, 141, 144, 171, 178, 182, 183, 185, 190, 217, 217, 224, 230, 236, 242, 248, 254, 262, 262, 267, 269], "ζ = 1/4*": [37, 42, 69, 130, 141, 143, 170, 181, 183, 185, 186, 191, 210, 215, 220, 226, 238, 245, 248, 253, 261, 262, 266, 270], "ζ = 1/2*": [72, 82, 125, 132, 140, 146, 168, 178, 188, 188, 192, 193, 198, 209, 217, 223, 232, 240, 248, 250, 259, 262, 267, 272], "ζ = 3/4*": [100, 118, 124, 141, 151, 161, 171, 172, 181, 183, 192, 200, 204, 208, 215, 221, 227, 232, 240, 253, 254, 258, 269, 276], "ζ = 1": [113, 122, 139, 145, 152, 155, 165, 166, 179, 185, 196, 202, 212, 215, 216, 222, 226, 231, 232, 246, 252, 257, 270, 278]}}, "density_of_states": {"bin_width_cm-1": 20, "percent_of_modes": [0, 0, 0, 1, 2, 4, 8, 8, 10, 15, 15, 12, 14, 12]}, "mean_frequency_cm-1": 198, "mean_frequency_by_element_cm-1": {"V": 210, "Cr": 199, "Ga": 183}, "debye_temperature_of_the_mean_frequency_K": 379, "widest_gap_cm-1": 0, "zero_point_energy_meV_per_atom": 36.7, "vibrational_free_energy_meV_per_atom": {"50 K": 37, "100 K": 35, "200 K": 21, "298 K": -4, "600 K": -121, "1000 K": -335}, "vibrational_entropy_J_per_K_mol_atoms": {"50 K": 1.3, "100 K": 7.1, "200 K": 19.3, "298 K": 28.1, "600 K": 44.8, "1000 K": 57.4}, "isochoric_heat_capacity_J_per_K_mol_atoms": {"50 K": 3.9, "100 K": 13.4, "200 K": 21.0, "298 K": 23.0, "600 K": 24.5, "1000 K": 24.8}, "isochoric_specific_heat_at_298_K_J_per_g_K": 0.41, "mean_on_site_force_constant_N_per_m": {"V": 139, "Cr": 128, "Ga": 151}, "rms_displacement_along_one_axis_at_298_K_Å": {"V": 0.069, "Cr": 0.071, "Ga": 0.07}, "rms_displacement_along_one_axis_at_0_K_Å": {"V": 0.042, "Cr": 0.042, "Ga": 0.039}, "rms_displacement_by_axis_at_298_K_Å": {"V": {"a": 0.07, "b": 0.069, "c": 0.069}, "Cr": {"a": 0.07, "b": 0.071, "c": 0.073}, "Ga": {"a": 0.07, "b": 0.071, "c": 0.068}}}, "structure": {"cell": {"a": 4.832, "b": 6.831, "c": 6.81}, "sites": [["V", "4b", 0.25, 0.1248, 0], ["Cr", "4a", 0, 0, 0.3772], ["Cr", "4b", 0.25, 0.3699, 0.2592], ["Ga", "4b", 0.25, 0.2459, 0.6293]], "relaxed_in": "r²SCAN", "starting_structure": "a calculated one from the Open Quantum Materials Database"}, "ground_state": {"method": "r²SCAN", "program": "dft", "energy_above_hull_meV_per_atom": 59, "magnetic_order": "ferrimagnetic", "kind_of_order_is_decided_in_this_method": false}, "notes_on_the_results": {"notes": ["The zone's boundary is listed only where a wave doubles the cell. The softest mode there has 45% of its kinetic energy on Cr, 37% on Ga and 18% on V. Ga moves furthest.", "The spectrum has no gap wider than 6 cm⁻¹.", "The remaining notes are on the crystal's structure and ground state.", "Another structure of this formula, one built by analogy with a form of Mn₂VGa, in space group Fm-3m, lies 43 meV per atom below the crystal.", "The magnetic order is undecided, since the lowest states are too close to rank with confidence.", "In its magnetic order, a distortion strains the crystal by up to 0.6% and shifts atoms by up to 0.06 Å, which is averaged out in the structure that is given."]}, "run_times": {"this_property": ["r²SCAN single point, 162 runs (spin-polarised): from 34 s (8 atoms, 960 k-points) to 13 min (32 atoms, 240 k-points) on 16 vCPUs, summing to 13 h.", "phonopy, phonon spectrum and thermal properties from given force constants (8 atoms): 1 s on 4 vCPUs (AMD EPYC).", "phonopy, phonon density of states from given force constants (8 atoms): 1 s on 4 vCPUs (AMD EPYC).", "phonopy, phonon dispersion from given force constants (8 atoms): 1 s on 4 vCPUs (AMD EPYC).", "Together these used 211 vCPU-hours."]}}